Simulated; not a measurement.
{"material": "amorphous SiO₂/largely crystalline HfO₂ with an oxide layer of 75% Al and 25% Ho", "family": "dipole layers between amorphous silica and largely crystalline hafnia", "design": {"dopant": "Al", "codopant": "Ho", "share": 25}, "added_cations_1e14_per_cm2": {"Al": 5.44, "Ho": 1.81}, "method": "Learned potentials made this structure. NEP89 quenched the two films, and PET-MAD relaxed them, and then, with every mass set to 25 u, melted the middle of the stack at 5000 K, held it at 3200 K for 4.5 ps, cooled it to 1400 K in 9 ps and then to 100 K, and relaxed it. r²SCAN in our DFT code at 500 eV (PAW, Γ point, dipole correction) then relaxed it for up to 12 steps, towards 0.12 eV/Å. Atoms tagged 0 stayed where the potentials put them, and those tagged 2 moved as one body. The undoped stacks' and crystalline oxides' values were calculated beforehand in our DFT code, with the same PAW files. A threshold shift is the vacuum step of a blank, which is the same stack with a layer of HfO₂, less this stack's. The learned potential is poor for open 4f shells, so it melted Y in place of Ho, and only the DFT relaxation tells the two apart. There Ho is trivalent, with its 4f electrons held in the core, so their levels are left out of the gap.", "check_against_measurements": "This method missed its check: for six elements, differences between mean shifts were 0.32 V off, where 0.25 was allowed and predicting no change gives 0.44. That supports a large change's direction, and not its size. The other quantities are unchecked. Measured with Al alone, in other stacks: +40 mV for each 10¹⁴/cm² (Suarez-Segovia et al., IEEE Electron Device Letters), and +0.12 V for 0.56 nm of its oxide (Zheng et al., IEEE Transactions on Electron Devices, 2022). No measured shift was compared for Ho.", "limits": "There is no silicon channel, gate metal or fixed charge, and the layer was put at the interface by hand. The potentials have no explicit long-range electrostatics. PET-MAD's energies favour large dipoles more than r²SCAN's do, so it probably exaggerates differences between layers. The slab's free faces can set its gap. The melt's height is fixed by an assumed volume for each oxide, which the added thickness mostly repeats.", "note": "This is one small glass. Its step scatters from glass to glass by 0.6 to 1.2 V, depending on the layer, so only the mean of many is a prediction. A state's shares are as our DFT code divides it among the atoms, and another division would give other shares.", "caution": "Some of these results are doubtful; see the notes after them.", "zero_of_the_shifts": "The blank only adds HfO₂ to HfO₂, which should shift nothing, yet its vacuum step lies 0.26 ± 0.05 V from that of the stack with no layer, for an unknown cause. So the zero of these shifts is unsure by about that much, and those from the blank were mostly more negative than the measured ones.", "threshold_shift_of_all_cells_V": {"mean": 0.084, "standard_error": 0.072, "cells": 127, "mean_from_the_stack_with_no_layer": 0.348}, "r2SCAN": {"vacuum_step_hafnia_less_silica_eV": -1.399, "slab_gap_eV": 4.533, "highest_filled_state_shares": {"O": 0.95, "Si": 0.0, "Hf": 0.05, "Al": 0.0, "Ho": 0.0}, "lowest_empty_state_shares": {"O": 0.48, "Si": 0.0, "Hf": 0.48, "Al": 0.02, "Ho": 0.01}, "threshold_shift_V": -0.459, "largest_force_left_eV_per_angstrom": 0.052, "dopants": {"Al": {"effective_coordination_number": 4.3, "oxygen_bond_angstrom": 1.804, "share_of_its_oxygens_on_Si": 0.32, "share_of_its_oxygens_on_Hf": 0.64}, "Ho": {"effective_coordination_number": 5.79, "oxygen_bond_angstrom": 2.283, "share_of_its_oxygens_on_Si": 0.4, "share_of_its_oxygens_on_Hf": 0.5}}, "Si_O_Si_bridges": 43, "oxygens_on_one_Si": 10, "O_O_bonds": 0}, "structure_from_the_learned_potentials": {"cell_angstrom": [10.5, 10.5, 29.0], "elements": "O O Si O Si O O O O O Si Si O O O O O O O Si O O Si O O O O O Si O O O O Si O Si O Si O O Si O O O Si O O O Si O Si Si Si Si Si O O O O O O O O O Si Si Si Si O Si O Si Hf O O O Hf Hf O O O O O O Hf Hf O O O O O O O O O O O O O O O Hf Hf O O Hf Hf O O Hf Hf O O O Hf O O Hf Hf Hf O Hf O O O O O Hf O O Hf Hf O Hf O O O O Hf Hf O O Hf Hf O O O O O O O Al O Al Al Al O Ho Al Ho O O Al O", "tags": "00010011011110000011101100110101000001010110010010111111110011111000000011221221212122212111122122222211211112222122112211212112221121111212111211111111111111111111", "positions_angstrom": [[3.497, 2.172, 6.533], [4.709, 10.22, 8.86], [0.591, 2.062, 8.895], [7.49, 2.618, 9.611], [2.102, 1.363, 6.544], [1.678, 7.81, 5.436], [0.764, 1.905, 10.482], [5.337, 3.678, 10.814], [9.574, 1.588, 8.552], [5.714, 1.004, 11.034], [6.684, 3.964, 9.979], [10.352, 5.372, 12.02], [7.438, 4.91, 11.075], [1.025, 2.388, 5.878], [9.637, 4.157, 6.626], [4.038, 8.484, 6.088], [7.383, 0.137, 8.503], [5.687, 0.768, 6.693], [4.457, 7.764, 11.456], [7.631, 4.292, 12.566], [10.265, 5.766, 10.434], [10.448, 8.305, 9.169], [4.6, 0.996, 9.859], [1.905, 1.335, 12.779], [1.365, 6.654, 7.816], [8.922, 6.267, 8.247], [8.49, 7.659, 10.621], [2.3, 7.818, 10.099], [2.509, 8.99, 6.194], [9.529, 9.36, 12.551], [2.26, 10.498, 5.668], [3.158, 0.781, 10.525], [4.19, 7.248, 8.464], [8.236, 1.189, 9.371], [9.948, 6.637, 5.901], [6.011, 10.142, 7.835], [7.526, 5.428, 6.207], [3.774, 7.136, 10.08], [5.747, 3.474, 6.608], [7.538, 7.75, 13.074], [4.978, 2.168, 7.148], [9.234, 4.415, 12.71], [3.99, 4.658, 12.908], [4.911, 2.234, 8.791], [9.001, 5.64, 6.755], [10.053, 6.911, 12.677], [5.216, 6.1, 6.568], [1.629, 1.094, 8.092], [2.173, 1.812, 11.281], [0.963, 3.523, 8.255], [3.905, 7.804, 13.026], [9.531, 6.97, 9.567], [6.187, 1.427, 12.541], [3.964, 4.329, 11.343], [8.803, 7.923, 12.183], [3.679, 5.564, 10.341], [1.186, 4.717, 12.526], [0.716, 3.012, 19.249], [6.573, 4.87, 8.661], [2.074, 9.091, 7.746], [7.257, 0.263, 12.975], [3.151, 9.164, 13.532], [8.677, 0.606, 10.818], [2.013, 10.333, 17.258], [8.781, 0.35, 12.411], [6.244, 4.941, 7.054], [4.938, 7.596, 7.096], [1.471, 7.997, 8.742], [6.199, 8.6, 7.368], [1.042, 6.544, 6.217], [1.518, 5.007, 5.933], [0.704, 3.779, 6.653], [9.778, 9.404, 19.395], [4.418, 9.305, 17.726], [6.363, 6.56, 21.749], [9.863, 4.037, 21.559], [7.951, 1.513, 17.875], [8.112, 5.444, 22.041], [8.108, 9.324, 23.495], [8.054, 10.456, 19.884], [6.362, 4.035, 21.558], [7.879, 2.653, 16.284], [2.862, 6.559, 21.751], [9.833, 5.794, 17.676], [4.612, 5.445, 22.041], [1.111, 0.197, 22.027], [8.115, 6.885, 23.561], [0.743, 2.404, 16.329], [9.861, 1.316, 21.741], [0.809, 10.212, 15.002], [8.152, 8.181, 18.445], [9.918, 8.036, 15.956], [8.445, 2.994, 19.105], [4.61, 9.324, 23.499], [4.612, 6.884, 23.564], [3.06, 2.16, 18.642], [6.359, 9.288, 21.546], [4.61, 4.071, 23.51], [9.862, 6.562, 21.739], [4.61, 1.629, 23.556], [9.862, 9.29, 21.544], [6.363, 8.034, 23.132], [6.471, 4.142, 19.408], [6.021, 2.35, 18.551], [2.862, 9.285, 21.545], [6.889, 4.348, 15.941], [1.131, 1.346, 18.24], [1.12, 5.372, 19.951], [6.578, 0.039, 17.711], [1.111, 5.445, 22.04], [9.862, 8.032, 23.126], [1.113, 4.071, 23.512], [1.111, 1.628, 23.558], [0.445, 8.311, 18.229], [2.862, 8.034, 23.132], [2.861, 1.311, 21.74], [5.123, 3.743, 15.602], [4.652, 0.975, 18.051], [9.862, 2.778, 23.139], [6.362, 2.777, 23.138], [2.194, 4.643, 17.534], [0.778, 1.543, 14.35], [8.11, 4.07, 23.514], [4.157, 1.138, 16.066], [2.86, 4.035, 21.556], [5.129, 7.75, 19.749], [4.688, 10.467, 19.879], [4.61, 0.195, 22.026], [1.107, 6.883, 23.561], [6.361, 1.312, 21.743], [6.469, 9.156, 19.259], [2.669, 4.07, 19.417], [8.111, 1.628, 23.56], [3.459, 8.566, 19.39], [0.938, 0.071, 19.859], [4.548, 4.756, 19.82], [1.937, 8.055, 15.952], [1.11, 9.323, 23.498], [9.808, 4.512, 19.382], [8.111, 0.198, 22.026], [6.619, 5.04, 17.714], [2.604, 6.818, 13.242], [1.296, 6.559, 17.208], [2.862, 2.777, 23.136], [9.638, 1.376, 13.309], [7.477, 6.564, 15.819], [7.142, 2.763, 12.612], [4.939, 1.614, 13.496], [6.938, 5.092, 13.815], [9.776, 0.305, 17.772], [2.841, 3.235, 11.045], [8.718, 7.159, 16.993], [8.074, 5.363, 19.993], [4.257, 2.456, 14.843], [2.436, 5.068, 13.684], [1.747, 3.845, 16.062], [5.058, 7.5, 14.156], [0.977, 8.212, 13.933], [6.704, 6.855, 14.245], [3.575, 9.536, 15.704], [2.57, 3.136, 14.662], [1.481, 5.413, 15.264], [0.609, 9.289, 16.64], [2.71, 7.044, 18.475]]}, "structure_after_r2SCAN": {"cell_angstrom": [10.5, 10.5, 29.0], "elements": "O O Si O Si O O O O O Si Si O O O O O O O Si O O Si O O O O O Si O O O O Si O Si O Si O O Si O O O Si O O O Si O Si Si Si Si Si O O O O O O O O O Si Si Si Si O Si O Si Hf O O O Hf Hf O O O O O O Hf Hf O O O O O O O O O O O O O O O Hf Hf O O Hf Hf O O Hf Hf O O O Hf O O Hf Hf Hf O Hf O O O O O Hf O O Hf Hf O Hf O O O O Hf Hf O O Hf Hf O O O O O O O Al O Al Al Al O Ho Al Ho O O Al O", "tags": "00010011011110000011101100110101000001010110010010111111110011111000000011221221212122212111122122222211211112222122112211212112221121111212111211111111111111111111", "positions_angstrom": [[3.497, 2.172, 6.533], [4.709, 10.22, 8.86], [0.591, 2.062, 8.895], [7.504, 2.624, 9.597], [2.102, 1.363, 6.544], [1.678, 7.81, 5.436], [0.789, 1.918, 10.479], [5.377, 3.697, 10.82], [9.574, 1.588, 8.552], [5.775, 1.012, 10.998], [6.713, 3.969, 9.966], [10.352, 5.451, 12.002], [7.499, 4.937, 11.015], [1.025, 2.388, 5.878], [9.637, 4.157, 6.626], [4.038, 8.484, 6.088], [7.383, 0.137, 8.503], [5.687, 0.768, 6.693], [4.487, 7.844, 11.396], [7.655, 4.367, 12.52], [10.246, 5.798, 10.416], [10.448, 8.305, 9.169], [4.626, 0.998, 9.857], [1.971, 1.448, 12.768], [1.365, 6.654, 7.816], [8.922, 6.267, 8.247], [8.488, 7.712, 10.585], [2.297, 7.817, 10.097], [2.509, 8.99, 6.194], [9.554, 9.427, 12.546], [2.26, 10.498, 5.668], [3.194, 0.802, 10.54], [4.19, 7.248, 8.464], [8.236, 1.189, 9.371], [9.948, 6.637, 5.901], [6.011, 10.142, 7.835], [7.526, 5.428, 6.207], [3.785, 7.169, 10.063], [5.747, 3.474, 6.608], [7.499, 7.897, 12.954], [4.978, 2.168, 7.148], [9.248, 4.503, 12.735], [4.007, 4.739, 12.859], [4.911, 2.234, 8.791], [9.001, 5.64, 6.755], [10.05, 6.991, 12.651], [5.216, 6.1, 6.568], [1.629, 1.094, 8.092], [2.214, 1.863, 11.25], [0.963, 3.523, 8.255], [3.891, 7.927, 12.941], [9.519, 6.991, 9.55], [6.214, 1.51, 12.493], [3.996, 4.367, 11.306], [8.818, 8.006, 12.135], [3.728, 5.599, 10.312], [1.206, 4.795, 12.426], [0.772, 3.211, 19.08], [6.573, 4.87, 8.661], [2.074, 9.091, 7.746], [7.269, 0.355, 13.0], [3.119, 9.28, 13.418], [8.676, 0.62, 10.819], [2.192, 10.362, 17.364], [8.789, 0.406, 12.414], [6.244, 4.941, 7.054], [4.938, 7.596, 7.096], [1.471, 7.997, 8.742], [6.199, 8.6, 7.368], [1.042, 6.544, 6.217], [1.518, 5.007, 5.933], [0.704, 3.779, 6.653], [9.744, 9.636, 19.18], [4.642, 9.499, 17.486], [6.358, 6.865, 21.489], [9.858, 4.342, 21.299], [8.038, 1.73, 17.662], [8.107, 5.75, 21.781], [8.103, 9.629, 23.235], [8.049, 10.744, 19.59], [6.358, 4.341, 21.297], [8.037, 2.918, 16.095], [2.857, 6.864, 21.491], [9.825, 5.991, 17.469], [4.607, 5.751, 21.781], [1.106, 0.502, 21.767], [8.11, 7.19, 23.301], [0.773, 2.59, 16.216], [9.856, 1.622, 21.481], [0.989, 10.39, 14.985], [8.147, 8.425, 18.205], [9.99, 8.25, 15.825], [8.471, 3.207, 18.922], [4.605, 9.63, 23.239], [4.607, 7.189, 23.304], [3.131, 2.44, 18.395], [6.354, 9.593, 21.286], [4.605, 4.376, 23.25], [9.857, 6.868, 21.479], [4.605, 1.934, 23.296], [9.857, 9.596, 21.284], [6.358, 8.34, 22.872], [6.496, 4.384, 19.171], [6.094, 2.616, 18.261], [2.857, 9.591, 21.285], [6.924, 4.527, 15.778], [1.254, 1.578, 18.082], [1.123, 5.638, 19.668], [6.634, 0.339, 17.4], [1.106, 5.75, 21.78], [9.857, 8.338, 22.866], [1.108, 4.376, 23.252], [1.106, 1.934, 23.298], [0.468, 8.48, 18.143], [2.857, 8.339, 22.872], [2.856, 1.617, 21.48], [5.186, 3.808, 15.495], [4.73, 1.25, 17.768], [9.857, 3.084, 22.879], [6.356, 3.083, 22.878], [2.233, 4.873, 17.32], [0.81, 1.689, 14.286], [8.105, 4.376, 23.254], [4.002, 1.312, 15.845], [2.855, 4.34, 21.296], [5.027, 8.119, 19.583], [4.678, 10.806, 19.587], [4.605, 0.501, 21.765], [1.102, 7.189, 23.301], [6.356, 1.617, 21.483], [6.402, 9.397, 18.952], [2.716, 4.326, 19.192], [8.106, 1.934, 23.3], [3.367, 8.932, 19.075], [0.903, 0.341, 19.656], [4.577, 5.012, 19.573], [1.997, 8.226, 15.867], [1.105, 9.629, 23.238], [9.818, 4.716, 19.167], [8.107, 0.504, 21.766], [6.607, 5.31, 17.5], [2.606, 6.929, 13.145], [1.316, 6.763, 17.113], [2.857, 3.083, 22.875], [9.67, 1.437, 13.28], [7.542, 6.747, 15.63], [7.19, 2.832, 12.581], [4.921, 1.753, 13.366], [6.905, 5.232, 13.687], [9.904, 0.448, 17.496], [2.875, 3.28, 10.983], [8.747, 7.361, 16.807], [8.095, 5.619, 19.737], [4.217, 2.65, 14.667], [2.435, 5.189, 13.584], [1.674, 4.082, 15.902], [5.035, 7.657, 14.089], [0.987, 8.304, 13.92], [6.676, 7.005, 14.122], [3.608, 9.676, 15.555], [2.546, 3.385, 14.535], [1.385, 5.631, 15.098], [0.656, 9.506, 16.587], [2.787, 7.276, 18.297]]}, "notes_on_the_results": {"known_limit": "Where our DFT code holds a lanthanide's 4f shell in the core, it uses pslibrary's PAW files with an added f projector. That projector was set by agreement with VASP, so a repeat in VASP isn't wholly independent. "}, "run_times": ["melt and quench of 2 cells with the learned potential PET-MAD, 64 runs (164 atoms): 3,241 to 6,886 s each on 4 vCPUs (AMD EPYC, Intel Xeon).", "r²SCAN relaxation in our DFT code, 128 runs (164 atoms): 120 to 968 s each on 16 vCPUs (AMD EPYC, Intel Xeon).", "HSE06 single point in our DFT code, 4 runs (164 atoms): 566 to 756 s each on 16 vCPUs (AMD EPYC, Intel Xeon)."]}